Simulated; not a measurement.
{"formula": "ZnSe", "space_group": "F-43m", "property": "the elastic constants, and the bulk, shear and Young's moduli", "method": {"name": "small strains, starting from the crystal as relaxed in OFR2", "program": "VASP 6.6.1", "run_in": "OFR2", "as_run": ["VASP strained the relaxed crystal, in OFR2."], "in_general": "The cell is strained slightly along each independent direction, its atoms are relaxed, and the elastic constants are read from the stresses, in the ground state's own method and magnetic order. The moduli are Hill's means for a dense polycrystal at 0 K. They say how a perfect crystal gives at first, and nothing of when it yields or breaks. Our DFT code, VASP or ABINIT gives the forces and stresses, and our own scripts fit the constants to them. Outside our DFT code they also relax the atoms, and they correct VASP's stress for its cutoff."}, "notes": ["VASP strained the relaxed crystal, in OFR2."], "structure": {"cell": {"a": 5.63}, "sites": [["Zn", "4a", 0, 0, 0], ["Se", "4c", 0.25, 0.25, 0.25]], "relaxed_in": "OFR2", "starting_structure": "a measured one from the Crystallography Open Database"}, "values": {"bulk_modulus_in_GPa": 66, "shear_modulus_in_GPa": 29, "Young's_modulus_in_GPa": 76}, "notes_on_the_results": {"notes": ["Elastic constants in GPa (atoms relaxed under strains of about 1%): C₁₁ = 89.9, C₁₂ = 53.9, C₄₄ = 39.9.", "A polycrystal, by Hill's mean: bulk modulus 65.9 GPa, shear modulus 29.0 GPa, Young's modulus 75.9 GPa, Poisson's ratio 0.31."]}, "run_times": {"this_calculation": ["The learned potential PET-OMat, finite-difference Hessian to precondition DFT's relaxation, 2 runs (2 atoms): 9 s each on 4 vCPUs (AMD EPYC).", "VASP, OFR2 relaxation in a fixed cell for the elastic constants, 2 runs (2 atoms, 432 k-points, 3 steps): 61 to 89 s each on 4 vCPUs.", "Together these used 11 vCPU-minutes."]}}